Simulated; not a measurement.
{"series": "Atoms on a site of Ga, beside a vacancy on a site of Te, in monolayer GaTe", "what_changes": "what is put in", "about": "These values are gathered from the members' own records, and the series may have further members that aren't given here. A pair of members is compared in the methods that have both. The methods disagree on it if two put it in opposite orders, each by more than any stated margin, and it's otherwise too close to tell if one is within that margin. Signs are counted likewise. A percentage is null where the mean size is within the margin. Agreement between methods doesn't show that they're right.", "quantities": [{"quantity": "the neutral defect's formation energy, with every element from its own phase, in eV", "methods_and_checks": ["Plane-wave DFT, of single defects or pairs in free-standing monolayers, in cells of 72 to 252 sites at Γ, with no spin–orbit coupling. Each charge's lowest shape and spin was searched for, and charged cells are corrected to a lone defect. HSE06, r²SCAN+rVV10 and rev-vdW-DF2 are relaxed on their own lattices. The screened hybrid, whose exact exchange follows the sheet's screening, is a single point on HSE06's structure. X_Y is X on a site of Y, v a vacancy, ad an adatom and i an interstitial. The levels missed their lab check, by about 15% of the gap against 12 that were measured on substrates, and ordered those no better than chance. HSE06's type of doping was right in 24 of 26 cases. No formation energy was checked against a measurement."], "members": [{"member": "v_Ga–v_Te", "HSE06": 3.81, "r²SCAN+rVV10": 3.73, "rev-vdW-DF2": 3.21}, {"member": "Sn_Ga–v_Te", "HSE06": 2.89, "r²SCAN+rVV10": 2.63, "rev-vdW-DF2": 2.23}], "agreement": {"margin": 0.1, "all methods": {"on_each_member's_sign": {"agree": 2, "disagree": 0}, "on_each_pair's_order": {"agree": 1, "disagree": 0}}, "r²SCAN+rVV10 against HSE06": {"on_each_member's_sign": {"agree": 2, "disagree": 0}, "on_each_pair's_order": {"agree": 1, "disagree": 0}, "mean_difference": -0.17, "mean_absolute_difference_as_percent_of_the_mean_size": 5.1, "mean_absolute_difference_in_changes_between_members_as_percent_of_their_mean_size": 19.6}, "rev-vdW-DF2 against HSE06": {"on_each_member's_sign": {"agree": 2, "disagree": 0}, "on_each_pair's_order": {"agree": 1, "disagree": 0}, "mean_difference": -0.63, "mean_absolute_difference_as_percent_of_the_mean_size": 18.8, "mean_absolute_difference_in_changes_between_members_as_percent_of_their_mean_size": 6.5}}}, {"quantity": "the (+1/0) level, in eV above the middle of each method's own gap", "methods_and_checks": ["Plane-wave DFT, of single defects or pairs in free-standing monolayers, in cells of 72 to 252 sites at Γ, with no spin–orbit coupling. Each charge's lowest shape and spin was searched for, and charged cells are corrected to a lone defect. HSE06, r²SCAN+rVV10 and rev-vdW-DF2 are relaxed on their own lattices. The screened hybrid, whose exact exchange follows the sheet's screening, is a single point on HSE06's structure. X_Y is X on a site of Y, v a vacancy, ad an adatom and i an interstitial. The levels missed their lab check, by about 15% of the gap against 12 that were measured on substrates, and ordered those no better than chance. HSE06's type of doping was right in 24 of 26 cases. No formation energy was checked against a measurement."], "members": [{"member": "v_Ga–v_Te", "note": "HSE06's gap is 2.17 eV. In HSE06 the charge 0 is never the lowest (negative U).", "HSE06": -0.08, "screened hybrid": -0.15, "r²SCAN+rVV10": -0.24, "rev-vdW-DF2": -0.15}, {"member": "Sn_Ga–v_Te", "note": "HSE06's gap is 2.17 eV.", "HSE06": -0.22, "screened hybrid": -0.31, "r²SCAN+rVV10": -0.39, "rev-vdW-DF2": -0.22}], "agreement": {"margin": 0.1, "all methods": {"on_each_member's_sign": {"agree": 1, "disagree": 0, "too_close_to_tell": 1}, "on_each_pair's_order": {"agree": 0, "disagree": 0, "too_close_to_tell": 1}}, "screened hybrid against HSE06": {"on_each_member's_sign": {"agree": 1, "disagree": 0, "too_close_to_tell": 1}, "on_each_pair's_order": {"agree": 1, "disagree": 0}, "mean_difference": -0.08, "mean_absolute_difference_as_percent_of_the_mean_size": 53.3, "mean_absolute_difference_in_changes_between_members_as_percent_of_their_mean_size": 14.3}, "r²SCAN+rVV10 against HSE06": {"on_each_member's_sign": {"agree": 1, "disagree": 0, "too_close_to_tell": 1}, "on_each_pair's_order": {"agree": 1, "disagree": 0}, "mean_difference": -0.165, "mean_absolute_difference_as_percent_of_the_mean_size": 110.0, "mean_absolute_difference_in_changes_between_members_as_percent_of_their_mean_size": 7.1}, "rev-vdW-DF2 against HSE06": {"on_each_member's_sign": {"agree": 1, "disagree": 0, "too_close_to_tell": 1}, "on_each_pair's_order": {"agree": 0, "disagree": 0, "too_close_to_tell": 1}, "mean_difference": -0.035, "mean_absolute_difference_as_percent_of_the_mean_size": 23.3, "mean_absolute_difference_in_changes_between_members_as_percent_of_their_mean_size": 50.0}}}, {"quantity": "the (0/-1) level, in eV above the middle of each method's own gap", "methods_and_checks": ["Plane-wave DFT, of single defects or pairs in free-standing monolayers, in cells of 72 to 252 sites at Γ, with no spin–orbit coupling. Each charge's lowest shape and spin was searched for, and charged cells are corrected to a lone defect. HSE06, r²SCAN+rVV10 and rev-vdW-DF2 are relaxed on their own lattices. The screened hybrid, whose exact exchange follows the sheet's screening, is a single point on HSE06's structure. X_Y is X on a site of Y, v a vacancy, ad an adatom and i an interstitial. The levels missed their lab check, by about 15% of the gap against 12 that were measured on substrates, and ordered those no better than chance. HSE06's type of doping was right in 24 of 26 cases. No formation energy was checked against a measurement."], "members": [{"member": "v_Ga–v_Te", "note": "HSE06's gap is 2.17 eV. In HSE06 the charge 0 is never the lowest (negative U).", "HSE06": -0.12, "screened hybrid": -0.1, "r²SCAN+rVV10": -0.21, "rev-vdW-DF2": -0.13}, {"member": "Sn_Ga–v_Te", "note": "HSE06's gap is 2.17 eV.", "HSE06": 0.21, "screened hybrid": 0.21, "r²SCAN+rVV10": 0.22, "rev-vdW-DF2": 0.29}], "agreement": {"margin": 0.1, "all methods": {"on_each_member's_sign": {"agree": 1, "disagree": 0, "too_close_to_tell": 1}, "on_each_pair's_order": {"agree": 1, "disagree": 0}}, "screened hybrid against HSE06": {"on_each_member's_sign": {"agree": 1, "disagree": 0, "too_close_to_tell": 1}, "on_each_pair's_order": {"agree": 1, "disagree": 0}, "mean_difference": 0.01, "mean_absolute_difference_as_percent_of_the_mean_size": 6.1, "mean_absolute_difference_in_changes_between_members_as_percent_of_their_mean_size": 6.1}, "r²SCAN+rVV10 against HSE06": {"on_each_member's_sign": {"agree": 2, "disagree": 0}, "on_each_pair's_order": {"agree": 1, "disagree": 0}, "mean_difference": -0.04, "mean_absolute_difference_as_percent_of_the_mean_size": 30.3, "mean_absolute_difference_in_changes_between_members_as_percent_of_their_mean_size": 30.3}, "rev-vdW-DF2 against HSE06": {"on_each_member's_sign": {"agree": 2, "disagree": 0}, "on_each_pair's_order": {"agree": 1, "disagree": 0}, "mean_difference": 0.035, "mean_absolute_difference_as_percent_of_the_mean_size": 27.3, "mean_absolute_difference_in_changes_between_members_as_percent_of_their_mean_size": 27.3}}}]}